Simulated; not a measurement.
{"fragment": "SiHOC(CH3)(CHC(CH3)(O))", "formula": "SiC5H8O2", "face": "Ir(111)", "about": "Part of a network of reactions for the thermal atomic layer deposition of Ir on itself. The slab was cut from the crystal at rev-vdW-DF2's lattice (a = 3.859 Å), and is 11.1 Å thick, with its lowest 67% of atoms held. In rev-vdW-DF2's tests of this slab with Cl, CO and an adatom, a finer k-mesh than the energies' moved an energy of adsorption by up to 0.02 eV (1.0%), a wider cell (where the site was the same) by 0.05 eV (2.3%), and more held layers by 0.06 eV (2.9%), where the percentages are of those energies' mean size.", "method": "Plane-wave PAW DFT. rev-vdW-DF2 made the structures and vibrations, from starts that learned potentials proposed, and r²SCAN+rVV10, optB88-vdW and RPBE are single points on those structures. optB88-vdW is close kin to rev-vdW-DF2, so their agreement shows little, and RPBE has no dispersion, so it binds large fragments too weakly. A star marks what is adsorbed. Each fragment is alone in its cell on a clean face, where a film that grows is crowded and rough. Energies are electronic, with no zero-point energy unless they say so. The slab is Ir96, with its lowest 64 atoms held, in a cell of 1.03 nm² by 30 Å, with a dipole correction. Its k-mesh is 2×2 shifted for structures and 3×3 shifted for energies, which are extrapolated from a Gaussian smearing of 0.2 eV. Each energy had a search for lower electronic states. rev-vdW-DF2's also tested for a magnet, and the other methods have spin only where it found one. Free molecules and solids were relaxed in rev-vdW-DF2 too, in cells and meshes of their own, and each method has one cutoff for them and the slab. Atoms count as bonded within 1.22 times the sum of their covalent radii plus 0.1 Å, and hollows of different stacking aren't told apart. Wavenumbers are with the slab held still, so by the reduced mass the stretch of a bond to one of its atoms is too low, by up to about half where that atom is much the lighter.", "search": "The learned potential PET-MAD relaxed 112 starts, which were made by docking it at random sites. It then tried 96 changes to the lowest. Another learned potential relaxed 144 more starts. DFT relaxed 5 of the proposed structures.", "known_errors": ["Against 9 binding energies of H, O and small molecules on Ru, Rh and Ir, derived from measurements, the mean absolute error was 0.33 eV (29% of the mean size) in rev-vdW-DF2, 0.49 (43%) in r²SCAN+rVV10, 0.33 (29%) in optB88-vdW and 0.29 (25%) in RPBE. In rev-vdW-DF2, all of them were too strong. RPBE's error is mostly that of NH₃ and two alkanes, which it binds too weakly or not at all. In rev-vdW-DF2, 7 differences between them of over 0.2 eV (0.61 on average) were 25% off, and 100% had the right sign. So rev-vdW-DF2 missed our pass mark (0.2 eV and 25%, with differences under 50% off and 85% right in sign). Trends between faces are barely tested. No measured case had a halogen, a precursor or a large ligand, or was on Mo or a compound.", "A random 75 early fragments were searched again, about three times as hard and from another seed. In rev-vdW-DF2 that found a state over 0.1 eV lower (3% of a mean formation energy) in 6 of them, by at most 0.8 eV. The larger ones among them had had about 50 to 65 starts on PET-MAD, where later ones have 112."], "first_starts_that_became_something_else_on_PET-MAD": {"SiOC(CH3)(CHC(CH3)(O))* + H*": 26, "cyclo[C(CH3)(CHC(CH3)(O))OSi]* + H*": 17, "cyclo[C(CH3)CHC(CH3)OSiHO]*": 8, "cyclo[C(CH3)CHC(CH3)OSiO]* + H*": 2, "others": 2}, "formation_energy_eV": {"reaction": "5 CH4(g) + 2 H2O(g) + SiH4(g) → SiHOC(CH3)(CHC(CH3)(O))* + 10 H2(g)", "rev-vdW-DF2": 1.81, "r²SCAN+rVV10": 1.96, "optB88-vdW": 1.79, "RPBE": 4.78, "range": "2.99 eV, 116% of their mean size (0.17 eV without RPBE)", "signs": "agree"}, "in_rev-vdW-DF2": {"bonded": "O to 1 Ir; C to 1 Ir (×2); Si to 3 Ir", "bonds_to_the_slab_Å": {"O6–Ir(s)": [2.13], "C7–Ir(s)": [2.18], "C9–Ir(s)": [2.16], "Si15–Ir(s)": [2.35, 2.36, 2.86]}, "own_bonds_Å": {"C1–C5": 1.5, "C5–O6": 1.27, "C5–C7": 1.46, "C7–C9": 1.55, "C9–C10": 1.53, "C9–O14": 1.42, "O14–Si15": 1.67, "Si15–H16": 1.49}, "bader_charge_e": 0.6, "bader_charges_e": {"C1": 0.01, "C5": 0.78, "O6": -1.06, "C7": -0.1, "C9": 0.39, "C10": 0.03, "O14": -1.3, "Si15": 2.25}, "work_function_eV": {"clean": 5.75, "with_it": 4.79}, "d_band_centre_of_the_bonded_atoms_when_clean_eV": -2.13, "largest_move_of_a_slab_atom_Å": 0.15, "wavenumbers_cm-1": "44 97 110 114 134 213 220 239 247 280 284 309 345 393 462 479 495 543 585 618 723 792 795 907 930 959 973 987 1026 1066 1097 1179 1310 1339 1346 1389 1414 1416 1422 1468 2126 2907 2937 2998 3001 3006 3041 3052", "poses_and_their_eV_above_it_on_the_structures_mesh": [["O to 1 Ir; C to 1 Ir (×2); Si to 3 Ir", 0.0], ["O to 1 Ir; C to 1 Ir (×2); Si to 3 Ir", 0.03], ["O to 1 Ir (×2); C to 1 Ir (×2); Si to 3 Ir", 0.05], ["C to 1 Ir (×3); O to 1 Ir; Si to 3 Ir", 0.13]], "structure_Å": "C1 0.00 0.00 3.67; H2 -0.84 0.69 3.50; H3 0.45 0.27 4.64; H4 -0.36 -1.03 3.71; C5 1.02 0.17 2.60; O6 1.55 -0.88 2.11; C7 1.46 1.50 2.19; H8 0.97 2.30 2.76; C9 3.00 1.69 2.23; C10 3.83 0.69 3.02; H11 3.50 0.71 4.08; H12 4.88 1.02 3.00; H13 3.78 -0.33 2.64; O14 3.25 2.94 2.85; Si15 3.43 4.31 1.91; H16 3.52 5.37 2.96; Ir(s) 2.07 -0.75 0.04; Ir(s) 0.72 1.66 0.15; Ir(s) 3.45 1.66 0.12; Ir(s) 3.43 6.44 0.00; Ir(s) 4.85 4.02 0.06; Ir(s) 2.02 4.07 0.04"}, "run_times": ["a search for a fragment's poses with the learned potential PET-MAD (112 atoms): 714 s on 16 vCPUs (AMD EPYC).", "relaxations with a learned potential, and not DFT (112 atoms): 32 s on one shared H100.", "rev-vdW-DF2 relaxation of a slab, 6 runs (96 to 112 atoms): 58 to 270 s each on 16 vCPUs (AMD EPYC).", "rev-vdW-DF2 single point on a slab, with a search for lower electronic states, 3 runs (96 to 112 atoms): 37 to 525 s each on 16 vCPUs (AMD EPYC).", "r²SCAN+rVV10 single point on a slab, with a search for lower electronic states, 2 runs (96 to 112 atoms): 276 to 371 s each on 16 vCPUs (AMD EPYC).", "optB88-vdW single point on a slab, with a search for lower electronic states, 2 runs (96 to 112 atoms): 70 to 136 s each on 16 vCPUs (AMD EPYC).", "RPBE single point on a slab, with a search for lower electronic states, 2 runs (96 to 112 atoms): 52 to 63 s each on 16 vCPUs (AMD EPYC).", "rev-vdW-DF2 force constants of an adsorbate by finite differences in the DFT code, 3 runs (112 atoms): 945 to 1,326 s each on 16 vCPUs (AMD EPYC)."]}